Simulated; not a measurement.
{"material": "A free film of polar orthorhombic (Pca2₁) Hf0.5Zr0.5O2 with (010) faces, 6 layers of cations thick, at its crystal's own lattice, with 2 × (NH3 taken up) on each face of the cell", "series": ["A free film of polar orthorhombic (Pca2₁) Hf0.5Zr0.5O2 with (010) faces, 6 layers of cations thick, at its crystal's own lattice, with both faces ended alike. What changes is the ending.", "A free film of a compound in the phase polar orthorhombic (Pca2₁) with (010) faces, 6 layers of cations thick, at its crystal's own lattice, with 2 × (NH3 taken up) on each face of the cell. What changes is the compound.", "A free film of Hf0.5Zr0.5O2 with faces that come from the fluorite cube's {100}, 6 layers of cations thick, at its crystal's own lattice, with 2 × (NH3 taken up) on each face of the cell. What changes is the phase and its face.", "A free film of polar orthorhombic (Pca2₁) Hf0.5Zr0.5O2 with (010) faces, 6 layers of cations thick, at its crystal's own lattice, with n × (NH3 taken up) on each face of the cell. What changes is the number n."], "method": "Plane-wave PAW DFT in VASP 6.6.1, with static nuclei and a 600 eV cutoff, on a neutral periodic film of Zr6Hf6O24H12N4 with 14 Å of vacuum and a dipole correction. It was cut from the crystal's r²SCAN+rVV10 structure (indexed on a cell of 5.248, 5.039 and 5.061 Å at 90.0°, 90.2° and 90.0°), with a face of 5.061 × 5.248 Å at 90.2°. Hf and Zr fill alternate planes, which cross the film. Energies are on a 2×2 k-mesh that is shifted off Γ. Levels are on a 2×2 one with Γ, which can miss a band's edge, and so are HSE06's energies, as differences from r²SCAN+rVV10's. One-shot HSE06 is HSE06's energy and levels on r²SCAN+rVV10's orbitals, without self-consistency. There is no vibrational energy, substrate or electrode. The learned potential PET-MAD, with an electrostatic term of ours, relaxed 635 arrangements of a face on 1 cut of the crystal, with the inside held, and then 40 whole films. It also relaxed 9 starts made from the forms that like films take at another thickness or strain, in a smaller cell or in a like compound, or from its own with Hf and Zr exchanged. With steps from PET-MAD, r²SCAN+rVV10 relaxed 4 structures, and this is the lowest that keeps the phase. The others ended +0.84, +0.88 and +0.91 eV from it. No larger cell was searched, and no other phase unless this film or a like one fell into it. Every atom was free, with no symmetry. The other functionals' values are single points on that structure and on its crystal's. By our own marks, a film keeps its phase if at most a twentieth of its middle layers' bonds break, as few are new, and as vectors they lie within 0.35 Å of the crystal's on average. A bond that moves by over 1.2 Å counts as broken.", "known_errors": ["r²SCAN+rVV10's adsorption energies of water, with no vibrations, against 10 heats measured on oxides' powders: 39% off on average (our mark is 25%), and 10 are too large in size; the changes between them are 59% off (mark 50%), and 26 of 33 go the right way. This missed our marks.", "r²SCAN+rVV10's adsorption energies of water and ammonia, with no vibrations, against 6 from thermal desorption off single faces of TiO2 and MgO: 24% off on average (our mark is 25%), and 5 are too large in size; the changes between them are 40% off (mark 50%), and 6 of 6 go the right way. This met our marks.", "r²SCAN+rVV10's surface energies with water, against 7 measured on powders: 62% off on average (our mark is 25%), and 0 are too large in size; the changes between them are 92% off (mark 50%), and 13 of 17 go the right way. This missed our marks.", "The crystals' ionisation energies in HSE06, one-shot or self-consistent, against 9 from photoemission on oxides and GaN: 7% off on average (our mark is 10%), and 3 are too large in size; the changes between them are 71% off (mark 50%), and 24 of 27 go the right way. This missed our marks.", "A search with twice the effort, from another seed, found a lower form, by over 0.02 J/m², in 3 of 34 films with an ending or moved ions that keep their phase. The largest gain was 0.09 J/m², or 8% of their mean surface energy.", "The records give the forms so found, but a film with no such start may have missed as much.", "With hydrogen on the faces, the levels depend on which of several nearly tied arrangements is lowest. In 33 of our first 94 watered films with several forms, those within 0.1 eV of each other differed by over 0.5 eV in the vacuum's step, and by up to 1.9 eV, or 30% of an ionisation energy.", "In PBEsol, Quantum ESPRESSO's energies for each area differ from VASP's by 1.1% on average, in 82 of our bare films.", "On average over the 306 of our bare Hf0.5Zr0.5O2 films that had both, one-shot HSE06 differs from self-consistent HSE06 by 0.2% in the energy for each area, +0.05 eV (+0.6%) in the ionisation energy and +0.13 eV (+2.4%) in the gap."], "doubts": ["Some of these results are doubtful; see the notes after them."], "thickness_at_the_crystal's_density_nm": 1.51, "r²SCAN+rVV10_phase": "Of the 40 bonds that its middle has as cut, it has broken 0, and it has made 0 new. As vectors they lie 0.05 Å from the crystal's. The coordination there is 6.8. So it keeps its phase.", "energies": {"about": "The film's energy over that of its crystal and the gases, for the area of its two faces, so it's their mean. The cell takes up 4 NH3, as free molecules at 0 K.", "surface_energy_J_per_m2": {"r²SCAN+rVV10": 0.489, "r²SCAN": 0.487, "PBEsol": 0.323, "LDA": 0.03, "one-shot HSE06": 0.598, "HSE06": 0.591, "spread_as_percent_of_the_main_value": 116}, "the_compound's_usual_phase": "monoclinic (P2₁/c)", "the_film's_energy_over_that_phase's_crystal_and_the_gases_meV_per_cation": {"r²SCAN+rVV10": 173.9, "r²SCAN": 189.1, "PBEsol": 144.4, "LDA": 51.5, "one-shot HSE06": 231.3, "HSE06": 229.7}, "its_own_crystal's_part_of_that_meV_per_cation": {"r²SCAN+rVV10": 38.7, "r²SCAN": 54.6, "PBEsol": 55.2, "LDA": 43.3, "one-shot HSE06": 66.1, "HSE06": 66.5}, "coverage": "7.53 × (NH3 taken up) per nm²", "energy_of_the_change_from_the_bare_film_eV": {"for": "each (NH3 taken up)", "r²SCAN+rVV10": -1.419, "r²SCAN": -1.222, "PBEsol": -1.229, "LDA": -1.654, "one-shot HSE06": -1.024, "HSE06": -1.026, "methods_agree_on_the_sign": "yes"}}, "r²SCAN+rVV10_stress": {"about": "The film's stress beyond its crystal's, as the mean of its two faces. It's positive where a face would shrink, and x is along the cell's first axis.", "surface_stress_N_per_m": {"xx": -1.6, "yy": -0.27, "xy": -0.08}}, "r²SCAN+rVV10_polarisation": {"cations'_mean_shift_against_the_anions_along_x_y_and_the_normal_A": {"in_the_crystal": [-0.288, 0.015, 0.0], "in_the_film's_middle": [-0.301, 0.014, 0.0]}, "about_that_shift": "The film's is the crystal's, plus the mean change in each middle cation's offset from the centre of the 8 anions that are its nearest in the unstrained crystal.", "that_shift_in_the_middle_along_the_crystal's_as_percent_of_it": 104}, "levels_eV": {"the_top's_vacuum_over_the_bottom's": {"r²SCAN+rVV10": 0.0, "r²SCAN": 0.0, "PBEsol": 0.0, "LDA": 0.0, "HSE06": 0.0}, "about_the_edges": "Against the vacuum beside each face. The film's own edges are its last filled and first empty levels, wherever in the film they lie. The crystal's edges are those of the bulk, placed by the mean potential at the middle layers' cations, so they leave out surface states and confinement.", "the_film's_own_edges": {"r²SCAN+rVV10": {"top": {"ionisation_energy": 4.57, "electron_affinity": 0.44}, "bottom": {"ionisation_energy": 4.57, "electron_affinity": 0.45}, "gap": 4.13}, "one-shot HSE06": {"top": {"ionisation_energy": 5.33, "electron_affinity": 0.57}, "bottom": {"ionisation_energy": 5.33, "electron_affinity": 0.57}, "gap": 4.77}, "HSE06": {"top": {"ionisation_energy": 5.25, "electron_affinity": 0.58}, "bottom": {"ionisation_energy": 5.25, "electron_affinity": 0.58}, "gap": 4.67}}, "the_crystal's_edges": {"r²SCAN+rVV10": {"top": {"ionisation_energy": 4.52, "electron_affinity": -0.06}, "bottom": {"ionisation_energy": 4.52, "electron_affinity": -0.06}, "gap": 4.57}, "one-shot HSE06": {"top": {"ionisation_energy": 5.27, "electron_affinity": -0.53}, "bottom": {"ionisation_energy": 5.27, "electron_affinity": -0.53}, "gap": 5.8}, "HSE06": {"top": {"ionisation_energy": 5.18, "electron_affinity": -0.53}, "bottom": {"ionisation_energy": 5.19, "electron_affinity": -0.53}, "gap": 5.71}}, "change_in_the_crystal's_ionisation_energy_from_the_bare_film_as_the_faces'_mean": {"r²SCAN+rVV10": -3.2, "one-shot HSE06": -3.21, "HSE06": -3.28, "methods_agree_on_the_sign": "yes"}}, "r²SCAN+rVV10_structure": {"about": "Coordinations are Hoppe's effective ones, with their weighted bond lengths. An anion's charge is Bader's, with its hydrogens'. A face's anions are those down to 1.2 Å under its outer layer of cations.", "space_group_within_0.05_A": "Pc", "its_cut_leaves_two_like_faces": true, "the_crystal": {"coordination": 6.8, "bond_A": 2.139, "bader_charge_e": 2.67, "anions": ["4 O on 3 cations at 2.11 Å, -1.33 e", "4 O on 4 cations at 2.18 Å, -1.34 e"]}, "layers_of_cations_from_the_top": {"coordination": [6.6, 6.8, 6.8, 6.8, 6.8, 6.6], "bond_A": [2.148, 2.138, 2.143, 2.143, 2.138, 2.148], "bader_charge_e": [2.61, 2.66, 2.67, 2.67, 2.66, 2.61]}, "spacings_between_them_A": [2.282, 2.7, 2.329, 2.7, 2.282], "their_changes_from_the_crystal's_percent": [-2.7, 0.2, -0.6, 0.2, -2.7], "each_face's_anions_and_any_foreign_ones_inside": {"top": ["2 NH3 on 1 cation at 2.35 Å, +0.03 e", "2 O on 2 cations at 2.05 Å, -1.30 e", "2 O on 4 cations at 2.21 Å, -1.35 e"], "bottom": ["2 NH3 on 1 cation at 2.35 Å, +0.03 e", "2 O on 2 cations at 2.05 Å, -1.30 e", "2 O on 4 cations at 2.21 Å, -1.35 e"]}, "cell_A": [[5.061, 0.0, 0.0], [-0.019, 5.248, 0.0], [0.0, 0.0, 32.0]], "fractional_positions": {"H": "0.8118 0.0229 0.7811; 0.3171 0.4700 0.7784; 0.9226 0.2917 0.7584; 0.4158 0.1986 0.7552; 0.0842 0.0117 0.7521; 0.5867 0.4747 0.7487; 0.5867 0.9748 0.2513; 0.0842 0.5118 0.2480; 0.4158 0.6987 0.2448; 0.9225 0.7919 0.2416; 0.3170 0.9700 0.2216; 0.8120 0.5231 0.2189", "N": "0.9036 0.0990 0.7560; 0.4026 0.3920 0.7528; 0.4025 0.8920 0.2472; 0.9036 0.5991 0.2441", "O": "0.8790 0.6272 0.7227; 0.3779 0.8644 0.7226; 0.9850 0.2304 0.6654; 0.4815 0.2679 0.6650; 0.9855 0.7545 0.6479; 0.4823 0.7430 0.6477; 0.6072 0.1216 0.5912; 0.1099 0.3672 0.5904; 0.1144 0.8688 0.5666; 0.6116 0.6205 0.5658; 0.4884 0.2616 0.5067; 0.9920 0.2367 0.5067; 0.9920 0.7367 0.4933; 0.4884 0.7616 0.4932; 0.6115 0.1205 0.4342; 0.1144 0.3688 0.4333; 0.1098 0.8671 0.4096; 0.6072 0.6215 0.4088; 0.4822 0.2429 0.3523; 0.9854 0.2545 0.3521; 0.4813 0.7678 0.3350; 0.9849 0.7304 0.3345; 0.3777 0.3643 0.2773; 0.8789 0.1272 0.2773", "Zr": "0.7257 0.9397 0.6927; 0.7355 0.4584 0.6205; 0.7411 0.9646 0.5365; 0.7411 0.4646 0.4635; 0.7354 0.9583 0.3795; 0.7256 0.4396 0.3073", "Hf": "0.2242 0.5532 0.6914; 0.2364 0.0390 0.6210; 0.2410 0.5343 0.5362; 0.2410 0.0342 0.4637; 0.2363 0.5389 0.3790; 0.2241 0.0531 0.3086"}}, "notes_on_the_results": {"doubts": ["The first empty level of the film lies so near the vacuum's that it may be a state of the vacuum.", "The bare film that its change counts from is only metastable, 0.40 J/m² over one that has left the phase, in r²SCAN+rVV10."]}, "run_times": ["a crystal's r²SCAN+rVV10 relaxation in VASP, with steps from PET-MAD, 2 runs (12 atoms): 255 to 281 s each on 16 vCPUs (AMD EPYC, Intel Xeon).", "a search of the faces with the learned potential PET-MAD, 5 runs (36 to 52 atoms): 166 to 397 s each on 16 vCPUs (AMD EPYC, Intel Xeon).", "a film's r²SCAN+rVV10 relaxation in VASP, with steps from PET-MAD, 9 runs (36 to 52 atoms): 372 to 1,579 s each on 16 vCPUs (AMD EPYC, Intel Xeon).", "relaxations with the learned potential PET-MAD, 9 runs (36 to 52 atoms): 29 to 117 s each on 8 vCPUs (AMD EPYC, Intel Xeon).", "a film's single points in VASP, in r²SCAN+rVV10, r²SCAN, PBEsol and the LDA, with Bader's charges by critic2, 2 runs (36 to 52 atoms): 504 to 1,272 s each on 16 vCPUs (Intel Xeon).", "a film's one-shot HSE06 single point in VASP, after one in r²SCAN+rVV10, 2 runs (36 to 52 atoms): 392 to 689 s each on 16 vCPUs (AMD EPYC).", "a film's HSE06 single point in VASP, after one in r²SCAN+rVV10, 2 runs (36 to 52 atoms): 1,589 to 3,321 s each on 32 vCPUs (AMD EPYC).", "a crystal's single points in VASP, in r²SCAN+rVV10, r²SCAN, PBEsol and the LDA, with Bader's charges by critic2 (12 atoms): 218 s on 8 vCPUs (AMD EPYC).", "a crystal's one-shot HSE06 single point in VASP, after one in r²SCAN+rVV10, 3 runs (12 atoms): 122 to 210 s each on 8 vCPUs (AMD EPYC).", "a crystal's HSE06 single point in VASP, after one in r²SCAN+rVV10 (12 atoms): 890 s on 16 vCPUs (AMD EPYC).", "a crystal's single points in VASP, in r²SCAN+rVV10, r²SCAN, PBEsol and the LDA, with Bader's charges by critic2, 2 runs (12 atoms): 169 to 322 s each on 16 vCPUs (AMD EPYC).", "a crystal's HSE06 single point in VASP, after one in r²SCAN+rVV10, 2 runs (12 atoms): 929 to 1,161 s each on 32 vCPUs (AMD EPYC).", "a molecule's r²SCAN+rVV10 relaxation in VASP, and its single points in the other functionals (4 atoms): 344 s on 16 vCPUs (Intel Xeon)."]}